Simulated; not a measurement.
{"formula": "Ba3Si2P4", "space_group": "C2/c", "property": "band gap under pressure", "method": {"name": "r²SCAN+rVV10, from cells of slightly less and more volume with the shape and atoms relaxed, at 0 K", "program": "dft", "known_error": "In our tests of r²SCAN on nine mostly stiff crystals without moments, the gap's dE/d ln V was on average 1.0 eV from the measured one and its dE/dP 7 meV per GPa, though a soft crystal's error per GPa can be many times that."}, "caution": "The crystal's structure or ground state is in some doubt; see the notes after the results.", "structure": {"cell": {"a": 9.399, "b": 16.993, "c": 7.53, "beta": 122.49}, "sites": [["Ba", "4e", 0, 0.0559, 0.25], ["Ba", "4e", 0, 0.5641, 0.25], ["Ba", "4e", 0, 0.8068, 0.25], ["Si", "8f", 0.1507, 0.3173, 0.3456], ["P", "8f", 0.2392, 0.4239, 0.256], ["P", "8f", 0.2452, 0.1982, 0.2998]], "relaxed_in": "r²SCAN+rVV10", "starting_structure": "a guess, made by putting other elements into another crystal's structure, and relaxing or resizing it with learned potentials"}, "values": {"gap_slope_with_pressure_meV_per_GPa": -39.4, "gap_slope_with_log_volume_eV": 1.85, "least_direct_gap_slope_with_log_volume_eV": 1.65, "hydrostatic_bulk_modulus_GPa": 47.1}, "ground_state": {"method": "r²SCAN+rVV10", "program": "dft", "energy_above_hull_meV_per_atom": 5, "band_gap_eV": 0.84, "magnetic_order": "none"}, "notes_on_the_results": {"notes": ["With 2% less and more volume (steps of 0.02 in ln V), and the shape and atoms relaxed, the pressure changes by +0.99 and −0.90 GPa, which is a bulk modulus of 47.1 GPa. Each 1% of volume changes a by 0.30%, b by 0.33% and c by 0.40%, and the angles too.", "The r²SCAN+rVV10 gap changes by −38 meV when squeezed and by +36 meV when stretched, so dE/d ln V is 1.85 eV and dE/dP is −39.4 meV per GPa.", "The least direct gap changes by −34 meV when squeezed and by +32 meV when stretched, so its dE/d ln V is 1.65 eV and its dE/dP is −34.9 meV per GPa.", "The remaining notes are on the crystal's structure and ground state.", "At its size, the gap in r²SCAN+rVV10 is typically 20 to 40% too narrow, by our tests, and can be under half the real one."]}, "run_times": {"this_property": ["r²SCAN+rVV10 relaxation in a fixed cell, 7 runs (18 atoms, 80 k-points): from 13 s (2 steps) to 32 s (5 steps) on 16 vCPUs (AMD EPYC), summing to 2.6 min.", "r²SCAN+rVV10 single point with band energies, 3 runs (18 atoms, 48 k-points): from 13 s (bands at 44 k-points) to 14 s (bands at 42 k-points) on 16 vCPUs (AMD EPYC), summing to 40 s.", "Together these used 53 vCPU-minutes."]}}